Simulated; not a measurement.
{"formula": "LaAuSi", "space_group": "Immm", "property": "electric field gradients and quadrupole couplings", "method": {"name": "r²SCAN", "program": "dft", "known_error": "These runs use's own PAW data, which differ from the ground state's."}, "notes": ["The gradients are for atoms at rest. Vzz is the tensor's principal value of largest size. A coupling is the size of eQVzz/h, for the isotope's tabulated quadrupole moment Q (Stone, IAEA, INDC(NDS)-0833, 2021).", "Spin–orbit coupling is left out, which can move the gradients at and beside Au. In our tests it moved some heavy elements' by next to nothing, and Bi's in Bi₂Se₃ by over half."], "caution": "Some of these results are doubtful; see the notes after them.", "values": {"sites": {"La": {"Vzz_1e21_V_per_m2": 4.27, "asymmetry": 0.46, "isotope": "139La", "quadrupole_coupling_size_MHz": 21.3, "highest_NQR_line_MHz": 4.46}, "Au": {"Vzz_1e21_V_per_m2": 48.5, "asymmetry": 0.06, "Vzz_axis": "along c", "isotope": "197Au", "quadrupole_coupling_size_MHz": 642, "highest_NQR_line_MHz": 321}, "Si": {"Vzz_1e21_V_per_m2": 1.3, "asymmetry": 0.69}}}, "structure": {"cell": {"a": 4.346, "b": 7.654, "c": 8.42}, "sites": [["La", "4i", 0, 0, 0.2623], ["Au", "4g", 0, 0.3154, 0], ["Si", "4h", 0, 0.3447, 0.5]], "relaxed_in": "r²SCAN", "starting_structure": "a calculated one from the Alexandria database"}, "ground_state": {"method": "r²SCAN", "program": "dft", "energy_above_hull_meV_per_atom": 14, "magnetic_order": "none"}, "notes_on_the_results": {"notes": ["By Löwdin's projections in the DFT code, Au's d orbitals hold 9.55 electrons, and dxy + dx²−y² − (dxz + dyz)/2 − dz² is −0.05, with z along the axis of Vzz. These counts move charge from anions to cations, so they compare only between sites with like neighbours, and to about 0.03 electron. A positive imbalance makes Vzz more positive, but uneven p orbitals, which aren't counted, often outweigh it.", "The gradient at Au is less sure than the known error says. Those of linear gold(I) were 11 to 38% too small, and those of square-planar gold(III) up to 1.9 mm/s off, most of all where the measured one is near zero.", "At La and Si, a coarser mesh of k-points may change the gradient by up to a quarter, or by 0.04 × 10²¹ V/m² where it is small.", "The remaining notes are on the crystal's structure and ground state.", "The crystal lies 14 meV per atom above another structure of this formula, one built by analogy with a form of YAuSi, in space group P6_3/mmc."]}, "run_times": {"this_property": ["r²SCAN single point with electric field gradients (6 atoms, 2,880 k-points): 2.0 min on 4 vCPUs (Intel Xeon).", "r²SCAN single point with electric field gradients on a coarser k-mesh as a check (6 atoms, 1,440 k-points): 28 s on 4 vCPUs (Intel Xeon).", "r²SCAN single point (6 atoms, 720 k-points): 44 s on 4 vCPUs (Intel Xeon).", "Together these used 13 vCPU-minutes."]}}